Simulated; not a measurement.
{"formula": "Fe4Ni5", "space_group": "Immm", "property": "orbital make-up of the electronic states", "method": {"name": "r²SCAN, with Löwdin's projections of the states", "program": "our DFT code", "known_error": "In our tests on 61 crystals, our DFT code and VASP agreed within 0.05 eV on a centre and 1 point on a share nine times in ten, but another choice of orbitals often changes a share by 10 to 60% of itself, and typically moves a centre by 0.1 eV, or by 0.3 for an early metal's d and 0.7 for a metal's p."}, "notes": ["Our DFT code projects the states on free atoms' orbitals, made orthogonal by Löwdin's method, and our own script averages over energy, so counts and shares are approximate.", "A shell's centre is the mean energy of the middle 80% of its filled states, over all its element's atoms, and its marks are the means around their 10% and 90% points. Its count includes its share of the bonds, so a formally empty shell has one too.", "Energies are from the Fermi level, and states are counted down to −12 eV. A shell may have gaps between its marks, so its centre is a mean and needn't be a level. Weight in a distant band can pull a mark far out, and the centre too.", "Densities of states are of both spins, and are converged to about 5%, except beside narrow peaks and in dips. Those at the Fermi level are averaged over about 0.1 eV, so beside a steep edge they take in its tail.", "The rest of the states lies in shells that aren't named, such as most elements' outer s, or in no orbital, as between the atoms. Most metals' empty p shells aren't projected on, so their neighbours' counts and shares take in part of that weight.", "The remaining notes are on the crystal's structure and ground state.", "r²SCAN puts the magnetic metals Cr, Fe and Co too low in energy beside many of their compounds, so one that has been made can seem unstable, most of all where that element is among its competing phases.", "r²SCAN can give a metal moments that are too large, or that the real one lacks, and can choose the wrong order."], "caution": "The crystal's structure or ground state is in some doubt; see the notes after the results.", "structure": {"cell": {"a": 2.599, "b": 8.678, "c": 8.961}, "sites": [["Fe", "8l", 0, 0.3461, 0.318], ["Ni", "2a", 0, 0, 0], ["Ni", "4g", 0, 0.3004, 0], ["Ni", "4i", 0, 0, 0.3625]], "relaxed_in": "r²SCAN", "starting_structure": "a calculated one from the Alexandria database"}, "values": {"filled_shells": {"Fe 3d": {"electrons_per_atom": 6.7, "centre_eV": -3.24, "lower_mark_eV": -5.3, "upper_mark_eV": -1.2}, "Ni 3d": {"electrons_per_atom": 8.8, "centre_eV": -2.45, "lower_mark_eV": -4.3, "upper_mark_eV": -0.9}}, "states_at_the_fermi_level_per_eV_per_atom": 0.68, "mean_states_per_eV_per_atom_in_ranges_from_the_fermi_level": {"−1.5 to 0 eV": 1.02, "−0.3 to 0 eV": 0.8, "0 to 0.3 eV": 0.76, "0 to 1.5 eV": 0.87}, "shares_at_the_fermi_level_percent": {"Ni 3d": 54, "Fe 3d": 31, "the rest": 15}, "states_at_the_fermi_level_per_eV_per_atom_of_its_element": {"Fe 3d": 0.48, "Ni 3d": 0.66}}, "ground_state": {"method": "r²SCAN", "program": "our DFT code", "energy_above_hull_meV_per_atom": 88, "magnetic_order": "ferromagnetic"}, "notes_on_the_results": {"notes": ["Within 1.5 eV of the Fermi level the density of states, per eV and atom and averaged over about 0.1 eV, is highest (2.07) at the lower end of that range. Within 1.5 eV of the Fermi level it is lowest (0.68) at the Fermi level.", "The remaining notes are on the crystal's structure and ground state.", "Another structure of this formula, one from Alexandria in space group I4/mmm, lies 58 meV per atom below the crystal."]}, "run_times": {"this_property": ["Our DFT code, r²SCAN single point with density of states (9 atoms, 14×14×14 k-mesh, 26×26×26 k-mesh for the density of states, spin-polarised): 4.1 min on 16 vCPUs (AMD EPYC)."]}}